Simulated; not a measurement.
{"formula": "Tl2Sn(PO4)2", "space_group": "P-3", "property": "Mössbauer parameters", "of": {"nucleus": "119Sn"}, "method": {"name": "r²SCAN", "program": "dft", "known_error": "In our tests its isomer shifts missed 27 measured ones by 0.12 mm/s on average, and its splittings were typically a quarter off, and too large for tin(II)."}, "notes": ["The parameters are for atoms at rest. Velocities are for the γ ray of 23.87 keV. The splitting has the sign of eQVzz, for the excited level's tabulated quadrupole moment Q of −132 mb (Stone, IAEA, INDC(NDS)-0833, 2021).", "The isomer shift is against CaSnO₃ or SnO₂, from the density at the nucleus by a straight line that is fitted to the measured shifts of 27 sites. How well it ranks similar crystals hasn't been tested.", "Spin–orbit coupling is left out, which can move the gradients at and beside Tl and Sn. In our tests it moved some heavy elements' by next to nothing, and Bi's in Bi₂Se₃ by over half.", "The remaining notes are on the crystal's structure and ground state.", "The gap in r²SCAN is typically 20 to 30% too narrow, by our tests.", "With spin–orbit coupling a gap in r²SCAN is usually too narrow, so it needn't be nearer the real one than the gap without."], "values": {"sites": {"Sn": {"isomer_shift_mm_per_s": -0.2, "quadrupole_splitting_mm_per_s": 0.05, "Vzz_1e21_V_per_m2": -0.64, "asymmetry": 0, "Vzz_axis": "along c"}}}, "structure": {"cell": {"a": 4.97, "c": 9.744}, "sites": [["Tl", "2d", "1/3", "2/3", 0.3586], ["Sn", "1a", 0, 0, 0], ["P", "2d", "1/3", "2/3", 0.8241], ["O", "2d", "1/3", "2/3", 0.6681], ["O", "6g", 0.0579, 0.3567, 0.876]], "relaxed_in": "r²SCAN", "starting_structure": "a guess, made by putting other elements into another crystal's structure, and relaxing or resizing it with learned potentials"}, "ground_state": {"method": "r²SCAN", "program": "dft", "energy_above_hull_meV_per_atom": 0, "magnetic_order": "none"}, "notes_on_the_results": {"notes": ["By Löwdin's projections, Sn's valence shell holds 0.76 s and 1.38 p electrons, of which the p orbital along the axis of Vzz holds 0.47 electrons, and the two across it 0.46 each on average. These counts move charge from anions to cations, so they compare only between sites with like neighbours, and to about 0.03 electron. In our tests an imbalance of under 0.2 electron followed the gradient poorly. In a few test crystals an s electron was worth about +3.6 mm/s of shift, and a p electron −0.4."]}, "run_times": {"this_property": ["r²SCAN single point with electric field gradients (13 atoms, 243 k-points): 18 s on 4 vCPUs (Intel Xeon).", "r²SCAN single point (13 atoms, 243 k-points): 35 s on 4 vCPUs (Intel Xeon).", "Together these used 3.5 vCPU-minutes."]}}